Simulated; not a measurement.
{"formula": "Cr2FeB2", "space_group": "P4/mbm", "property": "magnetic moments under pressure", "method": {"name": "r²SCAN, from cells of slightly less and more volume with the shape and atoms relaxed, at 0 K", "program": "dft", "known_error": "In our tests of r²SCAN on three strongly magnetic metals, the net moment's fall with pressure was within 12% of the measured one in two of them, but three times too small in YFe₂, and in 29 crystals whose d ln m/d ln V was 1 or more, another meta-GGA found no magnetic order in half, and typically differed by a factor of two in the rest."}, "notes": ["The remaining notes are on the crystal's structure and ground state.", "r²SCAN puts the magnetic metals Cr, Fe and Co too low in energy beside many of their compounds, so one that has been made can seem unstable, most of all where that element is among its competing phases.", "r²SCAN can give a metal moments that are too large, or that the real one lacks, and can choose the wrong order."], "caution": "The crystal's structure or ground state is in some doubt; see the notes after the results.", "structure": {"cell": {"a": 5.508, "c": 2.896}, "sites": [["Cr", "4g", 0.1743, 0.6743, 0], ["Fe", "2b", 0, 0, 0.5], ["B", "4h", 0.3855, 0.8855, 0.5]], "relaxed_in": "r²SCAN", "starting_structure": "a calculated one from the Alexandria database"}, "values": {"log_moment_slope_with_log_volume": 1.47, "hydrostatic_bulk_modulus_GPa": 281}, "ground_state": {"method": "r²SCAN", "program": "dft", "energy_above_hull_meV_per_atom": 26, "magnetic_order": "antiferromagnetic"}, "notes_on_the_results": {"notes": ["With 2% less and more volume (steps of 0.02 in ln V), and the shape and atoms relaxed, in the same magnetic order, the pressure changes by +5.87 and −5.38 GPa, which is a bulk modulus of 281 GPa. Each 1% of volume changes a by 0.32% and c by 0.35%.", "The integral of the spin density's size, which is 0.64 μB per atom, changes by −2.96% when squeezed and by +2.93% when stretched, so d ln m/d ln V is 1.47.", "The remaining notes are on the crystal's structure and ground state.", "Against the structure on which the magnetic orders were first compared, the lowest one's relaxation strains the crystal by up to 1.2%."]}, "run_times": {"this_property": ["r²SCAN relaxation in a fixed cell, 5 runs (20 atoms, 490 k-points, spin-polarised): from 21 s (2 steps) to 37 s (3 steps) on 16 vCPUs (AMD EPYC), summing to 2.3 min."]}}